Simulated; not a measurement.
{"title": "A matched pair for the selective deposition of Ru: Ru(tmm)(CO)₃, with aniline as the inhibitor, on W(110) and on SiO₂", "precursor": "Ru(tmm)(CO)₃ [tricarbonyl(trimethylenemethane)ruthenium]", "inhibitor": "aniline", "co-reactant": "H₂ [hydrogen]", "series": ["Selective deposition: Ru(tmm)(CO)₃ [tricarbonyl(trimethylenemethane)ruthenium], after aniline, on two surfaces. The first is each member in turn, and the second is amorphous SiO₂ with 4.1 OH per nm²", "Selective deposition: each precursor, after aniline, on two surfaces. The first is bare W(110), and the second is amorphous SiO₂ with 4.1 OH per nm²", "Selective deposition: Ru(tmm)(CO)₃ [tricarbonyl(trimethylenemethane)ruthenium], after each inhibitor, on two surfaces. The first is bare W(110), and the second is amorphous SiO₂ with 4.1 OH per nm²"], "method": "Plane-wave PAW DFT, on periodic slabs. Learned potentials quenched any glass and proposed the poses and paths, and r²SCAN+rVV10 refined the lowest, so it gives the structures, bond lengths and charges. The other functionals' energies are single points on those structures, with hybrids only where the slab has a gap. A lower pose or path may exist, and only a few sorts of first reaction were searched. On a layer those were up to three sorts at what is left of the surface, and one attack on the inhibitor.", "known_errors": "Such calculations failed our test of whether they predict a measured selectivity. A kinetic rule, which we fixed beforehand, turned their energies into a call of growth on one surface, on the other, or with no selectivity. It was right for 22 of 50 published cases (44%), where always saying “no selectivity” is right for 25. Of the 25 selective cases it got 6 and had 3 backwards, and it called 9 of the other 25 selective. Where all the functionals agreed it was right for 19 of 38. On 24 further cases it got 11, as does that same guess. This tests the slabs, the energies and that rule together, and says nothing of any one energy's accuracy. The simpler comparisons of rates that are given here weren't tested themselves, and neither they nor the methods' agreement should be read as a forecast of whether or where a film grows. Each surface is one small, ideal patch, which is taken to stay as it is. A rate is that of the most reactive site that was found, however scarce, so a face with few such sites can seem as reactive as one with many. Steps, grain boundaries, dirt, later reactions, the precursor's decomposition in the gas and the growth of nuclei are left out, so a ratio of first steps' rates isn't a film's selectivity. This method's transition states missed our check against measurements: r²SCAN+rVV10 put 18 of 19, mostly of small molecules on silicon and metals, lower against the gas than experiments do, and was off by 0.38 eV on average (76% of their mean size, or 3.7 decades in a rate at 250 °C), and rev-vdW-DF2 by 0.30 eV (59%). A second check judged r²SCAN+rVV10's mean errors by pass marks that we fixed beforehand. Its measurements are mostly of small molecules, and its desorptions mostly of weakly bound ones, near 200 K. The 55 free-energy barriers to desorption from metals were 22% off, mostly too high, which passes, but is no better than guessing one value for all (rev-vdW-DF2 was 30% off, mostly too low, and misses). Without Au and Ag r²SCAN+rVV10's error is 32%, which would miss. The 31 on bare oxides and graphite were 18% off, which passes (rev-vdW-DF2 was 29% off, and misses). The 20 prefactors of desorption were 1.5 decades off, mostly too high, which only just passes, but is no better than guessing one value for all. The 16 free-energy barriers to a first reaction on metals were 26% off, mostly too low, which misses (rev-vdW-DF2 was 26% off, mostly too low, and misses). The 14 free-energy barriers to a layer's decomposition on metals were 51% off, mostly too high, which misses, and is no better than guessing one value for all (rev-vdW-DF2 was 50% off, and misses). The worst was four times too high, in a perfect layer that left its fragments no free site, and 3 more layers gave no value. The 10 chances that a precursor reacts at a collision were 4.2 decades off, too high in 8, which misses, and is no better than guessing one value for all (rev-vdW-DF2 was 4.0 decades off, too high in 8, and misses). About half of those references are our estimates from the dose that saturates a face, whereas the calculation is for its best site. The 12 chances that H₂ or CH₄ reacts at a collision with a metal were 1.6 decades off, too high in 12, which passes (rev-vdW-DF2 was 1.0 decades off, too high in 10, and passes). The 43 full layers' densities were 27% off, which misses. On metals the outcome was right for 42 of 43 molecules that react on heating, and 18 of 27 that leave whole, which misses. Another 5 of its slowest cases hadn't ended. No rate was checked for a precursor of Mo, Ru or Hf, on a native oxide, or for any precursor on a layer. The SiO₂ slab isn't in its lowest form. The values here count from the slab as it was prepared, unless they say otherwise.", "definitions": "Energies are electronic ones, in eV, with no zero-point term. A binding energy, a top and a reaction energy count from the surface and the molecule apart, and are negative where they lie lower. A reaction's top is its highest saddle, or what stands in for one, and its products may lie higher still. Its barrier is that top above the whole molecule's bound state, as it's given. No barrier was searched between that state and the gas or a path's start, so the desorption barrier is taken as the binding's size. A reaction's values are those of the site where its path was followed, and its product may lie lower at another. A table of the fastest reaction's rates takes each method's own fastest at each temperature. But on a layer each reaction's way in from the gas was followed too, and gives the top where it's the harder step. A layer's loss counts from the intact layer, with any co-reactant apart. It's that of one of the better-held molecules, so a weaker one may go sooner, and the last ones later. A method that has no value for it is given r²SCAN+rVV10's in the fates. Those and the uptakes are a freshly dosed layer's, before any co-reactant. A star marks what is bound to the surface, and ·H a molecule or ligand that has taken up a hydrogen.", "rates": {"about": "Rates are by transition-state theory, from each named method's energies on r²SCAN+rVV10's structures, with a value for each temperature. The spread is the range of the methods' logarithms. rev-vdW-DF2 and optB88-vdW are close kin, so their agreement shows little. Gases are ideal, with their translation, rigid rotation, symmetry number and spin. Calculated vibrations are r²SCAN+rVV10's harmonic ones, of the whole molecule and of the surface's light atoms that it engages. A small imaginary one counts as real, and any under 50 cm⁻¹ is raised to that. Estimated vibrations come from a rule of ours, which turns a gas's rigid motions into soft vibrations and is fitted to calculated ones, so their prefactors are only typical ones. On 919 calculated states, most of them outside that fit, it misses the free energy's thermal part by 12% on average (about 13-fold in a rate at 280 °C), and by far more with bulky ligands, so it's shifted to match a like calculated state where there is one. For a bulky precursor that is bonded or reacting on an insulator's layer, that shift instead comes from fits of ours to how tightly its structure is held, made on about 4,000 calculated states. With each face left out in turn, they miss those states' thermal part by 5% on average (about threefold in a rate at 250 °C). They're less sure in the most crowded states, and at a top that is no saddle. On a conductor's layer the same fits are used, and are less sure, since they were made on insulators. They're corrected there by half of their mean miss on the clean face, for that precursor or else for others. Every site is taken to cover 0.2 nm², to match the calculated one, to ignore its neighbours and to trap each molecule that strikes it while it's empty. Desorption follows from that by detailed balance. “At once” marks a constant over kT/h, about 10¹³ s⁻¹, where this theory fails and no spread is given. A reaction's rate is how fast an unreacted site is converted for good, if that were its only reaction. A product can fall back until its by-product leaves, or until a further step uses it up, which is assumed to take a second. Only the time that a site spends unreacted is counted, so a rate can exceed that step's. A layer's group that leaves as a molecule counts as lost only once it's in the gas. An H atom that splits off an arriving molecule on a metal is assumed not to return. The rate includes the wait for a molecule, so it can't exceed the collisions, and methods that all reach that limit may still differ on the barrier. Tunnelling, other conformers and a weakly bound molecule's free gliding are left out, so the spread isn't the whole error. These are single steps on an ideal face, and not rates of growth.", "celsius": [150, 250, 350], "pressures_Pa": {"precursor": 10, "inhibitor": 100, "co-reactant": 100}}, "surfaces": {"W(110)": {"is": "bare W(110)", "work_function_eV": {"r²SCAN+rVV10": 4.99}}, "SiO₂": {"is": "amorphous SiO₂ with 4.1 OH per nm²", "note": "This is one patch of 1.5 nm² of one glass, whose sites differ from each other and from other patches'. It has strained small rings, and hollows about 5 Å deep.", "its_form_here": "These are the values of another form of the surface, 0.02 eV below the prepared one in r²SCAN+rVV10, to which it relaxed once a molecule was taken off.", "slab's_band_edges_from_the_vacuum_eV": {"r²SCAN+rVV10": {"highest_filled": -7.92, "lowest_empty": -1.73}, "HSE06-D3(BJ)": {"highest_filled": -8.86, "lowest_empty": -1.55}}}}, "precursor_on_the_clean_surfaces": {"W(110)": {"cell": "1.13 nm², 64 atoms before the gas, 3×3 k-points and 540 eV", "doubts": ["Some of these results are doubtful; see the notes after them."], "whole_molecule": {"held_by": "12 bonds between its C and the face's W, 3 bonds between its Ru and the face's W, 3 bonds between its O and the face's W and 1 bond between its H and the face's W", "shortest_distances_Å": {"its C to the face's W": 2.08, "its Ru to the face's W": 2.59, "its O to the face's W": 2.01}, "its_most_stretched_bond": "Ru–C, by 74%", "bader_charge_of_the_bound_molecule_e": -3.31, "binding_energy_eV": {"r²SCAN+rVV10": -6.13, "rev-vdW-DF2": -5.33, "optB88-vdW": -4.94, "spread": "1.19 eV (19%)"}, "vibrations": "calculated", "desorption": {"log10_prefactor_per_second_at_250_C": 20.8, "log10_rate_constant_per_second": {"r²SCAN+rVV10": [-54.1, -39.7, -30.1], "rev-vdW-DF2": [-44.6, -32.0, -23.6], "optB88-vdW": [-39.9, -28.3, -20.4], "spread": [14.2, 11.4, 9.7]}}}, "fastest_reaction_by_r²SCAN+rVV10_at_250_C": {"equation": "Ru(tmm)(CO)₃ → C₇H₅O₃Ru* + H*, by C–H scission", "sort": "scission of one of its C–H bonds", "lengths_at_its_top_Å": {"C–H, parting": 1.66}, "bader_charge_of_the_gas's_atoms_at_its_end_e": -3.99, "barrier_eV": {"r²SCAN+rVV10": 0.35, "rev-vdW-DF2": 0.33, "optB88-vdW": 0.35, "spread": "0.02 eV (6%)"}, "top_eV": {"r²SCAN+rVV10": -5.78, "rev-vdW-DF2": -5.0, "optB88-vdW": -4.58, "spread": "1.20 eV (21%)"}, "reaction_energy_eV": {"r²SCAN+rVV10": -6.82, "rev-vdW-DF2": -5.94, "optB88-vdW": -5.52, "spread": "1.30 eV (19%)"}, "vibrations": "calculated", "log10_prefactor_per_second_at_250_C": 13.5}, "log10_rate_of_the_fastest_reaction_per_site_per_second": {"r²SCAN+rVV10": [4.2, 4.2], "rev-vdW-DF2": [4.2, 4.2], "optB88-vdW": [4.2, 4.2]}, "other_reactions": [{"equation": "Ru(tmm)(CO)₃ → Ru(tmm)(CO)₂* + CO*", "doubts": ["Some of these results are doubtful; see the notes after them."], "r²SCAN+rVV10": {"top_eV": -5.73, "reaction_energy_eV": -6.37}, "notes_on_the_results": {"doubts": ["At 250 °C its product mostly falls back.", "Its reaction energy is that of a lower form of the product, to which no way was calculated."]}}, {"equation": "Ru(tmm)(CO)₃ → Ru(CO)₃* + tmm*", "doubts": ["Some of these results are doubtful; see the notes after them."], "r²SCAN+rVV10": {"reaction_energy_eV": -6.42}, "notes_on_the_results": {"doubts": ["One of its bonds parts where no saddle was located, so its saddle is that of another stage.", "Its reaction energy is that of a lower form of the product, to which no way was calculated."]}}], "notes_on_the_results": {"doubts": ["The bound molecule has a bond far longer than in the gas (Ru–C, by 74%), so it's only loosely called whole. Its binding, and the barriers that count from it, are those of a molecule that has already opened or partly come apart."]}}, "SiO₂": {"cell": "1.45 nm², 101 atoms before the gas, 1×1 k-points and 540 eV", "whole_molecule": {"held_by": "1 hydrogen bond between its O and the face's H", "shortest_distances_Å": {"its O to the face's H": 2.04}, "bader_charge_of_the_bound_molecule_e": 0.04, "binding_energy_eV": {"r²SCAN+rVV10": -0.86, "rev-vdW-DF2": -0.73, "optB88-vdW": -1.06, "HSE06-D3(BJ)": -0.93, "ωB97M-V": -0.89, "spread": "0.33 eV (38%)"}, "vibrations": "calculated", "desorption": {"log10_prefactor_per_second_at_250_C": 17.6, "log10_rate_constant_per_second": {"r²SCAN+rVV10": [8.8, 10.5, 11.6], "rev-vdW-DF2": [10.3, 11.7, 12.7], "optB88-vdW": [6.3, 8.5, 9.9], "HSE06-D3(BJ)": [7.9, 9.8, 11.0], "ωB97M-V": [8.4, 10.2, 11.4], "spread": [4.0, 3.2, 2.8]}}}, "fastest_reaction_by_r²SCAN+rVV10_at_250_C": {"equation": "O–H* + Ru(tmm)(CO)₃ → O–Ru(CO)₃(tmm·H)*", "doubts": ["Some of these results are doubtful; see the notes after them."], "sort": "addition of the face's O–H to its tmm ligand and its Ru", "lengths_at_its_top_Å": {"O–H, parting": 1.51, "H–C, forming": 1.3, "Ru–O, forming": 3.41}, "bader_charge_of_the_gas's_atoms_at_its_end_e": 0.73, "barrier_eV": {"r²SCAN+rVV10": 1.03, "rev-vdW-DF2": 0.96, "optB88-vdW": 0.96, "HSE06-D3(BJ)": 1.05, "ωB97M-V": 1.02, "spread": "0.09 eV (9%)"}, "top_eV": {"r²SCAN+rVV10": 0.17, "rev-vdW-DF2": 0.24, "optB88-vdW": -0.1, "HSE06-D3(BJ)": 0.12, "ωB97M-V": 0.13, "spread": "0.34 eV (200%)"}, "reaction_energy_eV": {"r²SCAN+rVV10": -1.23, "rev-vdW-DF2": -1.05, "optB88-vdW": -1.39, "HSE06-D3(BJ)": -1.19, "ωB97M-V": -1.33, "spread": "0.34 eV (28%)"}, "vibrations": "calculated", "log10_prefactor_per_second_at_250_C": 12.0, "notes_on_the_results": {"doubts": ["By r²SCAN+rVV10 at 250 °C its product mostly falls back, so its rate rests on the assumed further step, and would be higher if that is quicker.", "Its reaction energy is that of a lower form of the product, to which no way was calculated."]}}, "log10_rate_of_the_fastest_reaction_per_site_per_second": {"r²SCAN+rVV10": [-3.4, -3.8, -5.5], "rev-vdW-DF2": [-4.3, -5.5, -6.9], "optB88-vdW": [-0.3, -2.2, -4.2], "HSE06-D3(BJ)": [-2.8, -5.8], "ωB97M-V": [-3.0, -3.0, -4.6]}, "other_reactions": [{"equation": "Ru(tmm)(CO)₃ → Ru(tmm)(CO)₂* + CO", "doubts": ["Some of these results are doubtful; see the notes after them."], "r²SCAN+rVV10": {"top_eV": 1.03, "reaction_energy_with_the_by_product_in_the_gas_eV": 0.93}, "notes_on_the_results": {"doubts": ["Its saddle is very loose, or another motion's."]}}]}}, "inhibitor_on_the_clean_surfaces": {"W(110)": {"cell": "1.13 nm², 64 atoms before the gas, 3×3 k-points and 510 eV", "whole_molecule": {"held_by": "10 bonds between its C and the face's W and 1 bond between its N and the face's W", "shortest_distances_Å": {"its C to the face's W": 2.19, "its N to the face's W": 2.28}, "its_most_stretched_bond": "C–C, by 6%", "bader_charge_of_the_bound_molecule_e": -1.12, "binding_energy_eV": {"r²SCAN+rVV10": -3.68, "rev-vdW-DF2": -3.2, "optB88-vdW": -2.91, "spread": "0.77 eV (21%)"}, "vibrations": "calculated", "desorption": {"log10_prefactor_per_second_at_250_C": 19.5, "log10_rate_constant_per_second": {"r²SCAN+rVV10": [-24.6, -16.1, -10.4], "rev-vdW-DF2": [-18.8, -11.5, -6.5], "optB88-vdW": [-15.3, -8.7, -4.2], "spread": [9.3, 7.4, 6.2]}}}, "fastest_reaction_by_r²SCAN+rVV10_at_250_C": {"equation": "aniline → NHPh* + H*, by N–H scission", "doubts": ["Some of these results are doubtful; see the notes after them."], "sort": "scission of its N–H bond", "lengths_at_its_top_Å": {"N–H, parting": 1.38}, "bader_charge_of_the_gas's_atoms_at_its_end_e": -1.82, "barrier_eV": {"r²SCAN+rVV10": 0.92, "rev-vdW-DF2": 0.89, "optB88-vdW": 0.91, "spread": "0.03 eV (3%)"}, "reaction_energy_eV": {"r²SCAN+rVV10": -3.94, "rev-vdW-DF2": -3.4, "optB88-vdW": -3.14, "spread": "0.80 eV (20%)"}, "vibrations": "calculated", "log10_prefactor_per_second_at_250_C": 13.5, "notes_on_the_results": {"doubts": ["By r²SCAN+rVV10 at 250 °C its H could return within a second, so its rate holds only if that H is carried off.", "Its reaction energy is that of a lower form of the product, to which no way was calculated."]}}, "log10_rate_of_the_fastest_reaction_per_site_per_second": {"r²SCAN+rVV10": [4.4, 5.3, 5.3], "rev-vdW-DF2": [4.8, 5.3, 5.3], "optB88-vdW": [4.5, 5.3, 5.3], "spread": [0.4, 0.0, 0.0]}, "other_reactions": [{"equation": "aniline → C₆H₆N* + H*, by C–H scission", "r²SCAN+rVV10": {"reaction_energy_eV": -3.82}}]}, "SiO₂": {"cell": "1.45 nm², 101 atoms before the gas, 1×1 k-points and 540 eV", "whole_molecule": {"held_by": "1 hydrogen bond between its N and the face's H", "shortest_distances_Å": {"its N to the face's H": 1.73}, "bader_charge_of_the_bound_molecule_e": 0.11, "binding_energy_eV": {"r²SCAN+rVV10": -1.13, "rev-vdW-DF2": -1.03, "optB88-vdW": -1.3, "HSE06-D3(BJ)": -1.16, "ωB97M-V": -1.17, "spread": "0.27 eV (24%)"}, "vibrations": "calculated", "desorption": {"log10_prefactor_per_second_at_250_C": 17.4, "log10_rate_constant_per_second": {"r²SCAN+rVV10": [5.1, 7.5, 9.0], "rev-vdW-DF2": [6.3, 8.5, 9.9], "optB88-vdW": [3.1, 5.8, 7.7], "HSE06-D3(BJ)": [4.7, 7.2, 8.8], "ωB97M-V": [4.7, 7.1, 8.7], "spread": [3.2, 2.7, 2.2]}}}, "fastest_reaction_by_r²SCAN+rVV10_at_250_C": {"equation": "OH* + aniline → NHPh* + H₂O", "doubts": ["Some of these results are doubtful; see the notes after them."], "sort": "condensation of its N–H with the face's O–H group", "lengths_at_its_top_Å": {"N–H, parting": 1.34, "O–H, parting": 1.34, "Si–N, forming": 1.85, "H–O, forming": 1.18}, "barrier_eV": {"r²SCAN+rVV10": 1.66, "rev-vdW-DF2": 1.54, "optB88-vdW": 1.68, "HSE06-D3(BJ)": 1.67, "ωB97M-V": 1.8, "spread": "0.26 eV (16%)"}, "desorption_barrier_of_the_by_product_eV": {"r²SCAN+rVV10": 0.5, "rev-vdW-DF2": 0.38, "optB88-vdW": 0.46, "HSE06-D3(BJ)": 0.39, "ωB97M-V": 0.47, "spread": "0.12 eV (24%)"}, "vibrations": "calculated", "log10_prefactor_per_second_at_250_C": 11.8, "notes_on_the_results": {"doubts": ["An approximate top stands in for its transition state, so its rate is rough.", "Its top is a saddle that a separate search of ours found, and wasn't converged again here."]}}, "log10_rate_of_the_fastest_reaction_per_site_per_second": {"r²SCAN+rVV10": [-6.4, -4.9], "rev-vdW-DF2": [-5.8, -4.7, -4.0], "optB88-vdW": [-6.5, -3.6, -3.0], "HSE06-D3(BJ)": [-6.5, -4.7, -4.0], "ωB97M-V": [-8.1, -5.9, -5.0]}, "other_reactions": [{"equation": "aniline → NHPh* + H*, by N–H scission, opening one of the face's Si–O bonds", "r²SCAN+rVV10": {"reaction_energy_eV": -0.46}, "notes_on_the_results": {"doubts": ["At 250 °C its product mostly falls back."]}}]}}, "inhibitor_layers": {"W(110)": {"form": "a layer of C₆H₆N from aniline, held by N–W and C–W bonds (aniline → C₆H₆N* + ½ H₂)", "molecules_in_the_cell": 4, "molecules_per_nm2": 2.7, "height_Å": 3.5, "bonds_to_the_face": {"N–W": {"for_each_molecule": 2.0, "mean_Å": 2.21}, "C–W": {"for_each_molecule": 6.0, "mean_Å": 2.4}}, "share_of_the_face_hidden_from_above": 0.9, "widest_opening_from_above_Å": 1.9, "widest_opening_with_one_missing_Å": 4.2, "energy_of_adding_the_first_eV": {"r²SCAN+rVV10": -3.16, "rev-vdW-DF2": -2.84, "optB88-vdW": -2.62, "spread": "0.54 eV (17%)"}, "loss_by_H₂": {"equation": "C₆H₆N* + H₂ → aniline + H*", "doubts": ["Some of these results are doubtful; see the notes after them."], "note": "In r²SCAN+rVV10 its top is crossed far faster than this, and the rate is set by the escape of what leaves.", "reaction_energy_with_the_by_product_in_the_gas_eV": {"rev-vdW-DF2": 1.9, "optB88-vdW": 1.74}, "vibrations": "calculated", "notes_on_the_results": {"doubts": ["Its path passes through a minimum at -1.43 eV in r²SCAN+rVV10, and its rate includes the wait there, with another state's vibrations standing in for that minimum's.", "The layer is crowded, in that its weakest molecule gains 1.6 eV less than a lone one in r²SCAN+rVV10. Any one molecule's loss can relieve that, so a fast loss may only thin the layer."]}}}, "SiO₂": {"form": "a layer of C₆H₆N from aniline, held by N–Si bonds, in place of some of the face's OH (aniline + OH* → C₆H₆N* + H₂O)", "molecules_in_the_cell": 5, "molecules_per_nm2": 3.4, "height_Å": 3.9, "bonds_to_the_face": {"N–Si": {"mean_Å": 1.7}}, "hydrogen_bonds": {"the face's O–H to its N": {"for_each_molecule": 0.2, "mean_Å": 1.78}, "its N–H to the face's O": {"for_each_molecule": 0.2, "mean_Å": 2.17}}, "share_of_the_face_hidden_from_above": 0.81, "widest_opening_from_above_Å": 3.2, "widest_opening_with_one_missing_Å": 4.3, "energy_of_adding_the_first_eV": {"r²SCAN+rVV10": 0.11, "rev-vdW-DF2": 0.12, "optB88-vdW": -0.07, "HSE06-D3(BJ)": -0.05, "ωB97M-V": 0.0, "spread": "0.19 eV (173%)"}, "notes_on_the_results": {"doubts": ["By r²SCAN+rVV10 this form wouldn't be taken up in 100 s at 100 Pa and then stay for a second, between 100 and 300 °C, so the layer may not form.", "At 200 °C, with the inhibitor at 100 Pa and what it gives off at 0.1 Pa, this layer's free energy is about 0.4 eV a cell above that of a layer of 1 molecule, by r²SCAN+rVV10 and a lone molecule's thermal terms. So it would fill only with more of the inhibitor, or less of that gas."]}}}, "precursor_on_a_full_layer": {"W(110)": {"cell": "1.48 nm², with 136 atoms in the slab and its layer, 2×2 k-points and a cutoff of 540 eV", "not_searched": ["No attack on the inhibitor was searched, since none of the usual sorts suits it and this precursor.", "The clean face's reaction Ru(tmm)(CO)₃ → Ru(CO)₃* + tmm* wasn't searched here."], "whole_molecule": {"held_by": "no bond or hydrogen bond, going by distances", "shortest_distances_Å": {"its H to an inhibitor's H": 2.13}, "height_of_its_Ru_above_the_undisturbed_layer's_highest_heavy_atom_Å": 1.4, "bader_charge_of_the_bound_molecule_e": -0.03, "binding_energy_eV": {"r²SCAN+rVV10": -0.72, "rev-vdW-DF2": -0.61, "optB88-vdW": -0.81, "spread": "0.20 eV (28%)"}, "vibrations": "estimated", "desorption": {"log10_prefactor_per_second_at_250_C": 17.6, "log10_rate_constant_per_second": {"r²SCAN+rVV10": [10.3, 11.7, 12.6], "rev-vdW-DF2": [11.6, 12.8, "at once"], "optB88-vdW": [9.2, 10.8, 11.9], "spread": [2.4, 2.0, null]}}}, "fastest_reaction_by_r²SCAN+rVV10_at_250_C": {"equation": "Ru(tmm)(CO)₃ → Ru(tmm)(CO)₂* + CO*", "doubts": ["Some of these results are doubtful; see the notes after them."], "sort": "scission of its Ru–CO bond", "lengths_at_its_top_Å": {"Ru–C, parting": 2.81}, "barrier_eV": {"r²SCAN+rVV10": 0.34, "rev-vdW-DF2": 0.54, "optB88-vdW": 0.63, "spread": "0.29 eV (85%)"}, "top_eV": {"r²SCAN+rVV10": -0.38, "rev-vdW-DF2": -0.07, "optB88-vdW": -0.19, "spread": "0.31 eV (82%)"}, "reaction_energy_eV": {"r²SCAN+rVV10": -1.31, "rev-vdW-DF2": -1.01, "optB88-vdW": -1.1, "spread": "0.30 eV (23%)"}, "vibrations": "estimated", "log10_prefactor_per_second_at_250_C": 10.9, "notes_on_the_results": {"doubts": ["By r²SCAN+rVV10 at 250 °C its product mostly falls back, so its rate rests on the assumed further step, and would be higher if that is quicker."]}}, "other_reactions": [{"equation": "Ru(tmm)(CO)₃ → C₇H₅O₃Ru* + H*, by C–H scission", "doubts": ["Some of these results are doubtful; see the notes after them."], "r²SCAN+rVV10": {"top_eV": 0.81, "reaction_energy_eV": 0.26}, "notes_on_the_results": {"doubts": ["Its saddle wasn't followed down to the reactants and the products."]}}]}, "SiO₂": "It wasn't calculated, since this layer isn't shown to stay at any of these temperatures, by any of the methods."}, "precursor_on_a_layer_with_one_molecule_missing": {"W(110)": {"cell": "1.48 nm², with 123 atoms in the slab and its layer, 2×2 k-points and a cutoff of 540 eV", "not_searched": ["No further reaction was searched, since in the learned potential the precursor reacts freely with the face itself."], "whole_molecule": {"held_by": "bonding of its C to the face's W, bonding of its Ru to the face's W and hydrogen bonding of its O to an inhibitor's H", "shortest_distances_Å": {"its Ru to the face's W": 2.76, "its C to the face's W": 2.07}, "height_of_its_Ru_above_the_undisturbed_layer's_highest_heavy_atom_Å": -0.1, "bader_charge_of_the_bound_molecule_e": -1.97, "binding_energy_eV": {"r²SCAN+rVV10": -3.24, "rev-vdW-DF2": -2.69, "optB88-vdW": -2.5, "spread": "0.74 eV (23%)"}, "vibrations": "estimated", "desorption": {"log10_prefactor_per_second_at_250_C": 21.1, "log10_rate_constant_per_second": {"r²SCAN+rVV10": [-17.5, -10.1, -5.1], "rev-vdW-DF2": [-10.9, -4.8, -0.6], "optB88-vdW": [-8.7, -3.0, 0.9], "spread": [8.8, 7.1, 6.0]}}}, "fastest_reaction_by_r²SCAN+rVV10_at_250_C": {"equation": "Ru(tmm)(CO)₃ → C₇H₅O₃Ru* + H*, by C–H scission", "sort": "scission of one of its C–H bonds", "lengths_at_its_top_Å": {"C–H, parting": 1.72}, "barrier_eV": {"r²SCAN+rVV10": 0.53, "rev-vdW-DF2": 0.48, "optB88-vdW": 0.52, "spread": "0.05 eV (9%)"}, "top_eV": {"r²SCAN+rVV10": -2.7, "rev-vdW-DF2": -2.21, "optB88-vdW": -1.98, "spread": "0.72 eV (27%)"}, "reaction_energy_eV": {"r²SCAN+rVV10": -3.56, "rev-vdW-DF2": -3.02, "optB88-vdW": -2.79, "spread": "0.77 eV (22%)"}, "vibrations": "estimated", "log10_prefactor_per_second_at_250_C": 12.7}, "log10_rate_of_the_fastest_reaction_per_site_per_second": {"r²SCAN+rVV10": [4.2, 4.2], "rev-vdW-DF2": [4.2, 4.2], "optB88-vdW": [4.2, 4.2]}, "other_reactions": [{"equation": "Ru(tmm)(CO)₃ → its products* (Ru–C parted)", "doubts": ["Some of these results are doubtful; see the notes after them."], "r²SCAN+rVV10": {"reaction_energy_eV": -2.92}, "notes_on_the_results": {"doubts": ["No barrier was found.", "At 250 °C its product mostly falls back.", "That nothing hinders its way from the gas is the learned potential's finding alone."]}}]}, "SiO₂": "It wasn't calculated, since this layer isn't shown to stay at any of these temperatures, by any of the methods."}, "comparison": {"about": "These are calculated steps on ideal slabs, and no forecast of whether or where a film grows, even where the methods agree. A rule that we built on such steps called 22 of 50 published cases of selective deposition rightly (44%), where always saying “no selectivity” gets 25. What follows comes from the same states as the rates above. The precursor's uptake is how often an empty site gains it for at least a second. Where the bound molecule stays that long, every collision is assumed to count, less any that a calculated saddle before that state turns back. Otherwise it's the collisions times the chance of its likeliest reaction that leaves its central atom there. It has a range where a product can fall back or carry that atom off, or where the whole molecule, if it ignored its neighbours, would fill most sites but leaves within a second, as the further step that uses that state up takes a second or no time. Where r²SCAN+rVV10 has a by-product leave within that second, its calculated exit is the further step, and gives no range. By our own criterion the inhibitor stays where a lone molecule takes the layer's form within 100 s at 100 Pa, and then can't return to the gas within a second. A form that loses an H to a metal, or an acidic one to a bare metallic nitride's N or a metal's adsorbed O (whose hop to the metal is assumed), stays instead unless it's over 0.2 eV uphill in free energy, with that H adsorbed or gone as H₂ at 0.1 Pa, and always where we lack the H's energy. The layer is then taken to be complete, unless heat removes one of its molecules, or takes one over the top of a scission on a metal (other than a β hydrogen's), within a second, which may only thin it, and the precursor then has no rate. Nor has it where a form that wouldn't last crosses such a top, or loses one of two fragments other than H, sooner than it returns to the gas. Otherwise, where no form stays the surface is taken to be clean, though a few molecules may still break there, and where only another form does, whose layer wasn't calculated, the precursor has no rate. A layer is full by our own cut-off on what a further molecule gains, and a missing molecule's site is as it was before the inhibitor came. Further bonds, cross-links and reactions of a molecule's leftover ligands are left out, and only a few sorts of loss were searched. A form that has given off a by-product is assumed not to return, though on a hydroxylated oxide it might, by taking a neighbouring OH's proton.", "the_inhibitor's_fate": {"W(110)": {"note": "These leave out its decomposition, which has no calculated rate.", "r²SCAN+rVV10": ["stays unless it decomposes", "stays unless it decomposes", "stays unless it decomposes"], "rev-vdW-DF2": ["stays unless it decomposes", "stays unless it decomposes", "stays unless it decomposes"], "optB88-vdW": ["stays unless it decomposes", "stays unless it decomposes", "stays unless it decomposes"]}, "SiO₂": {"r²SCAN+rVV10": ["reacts too slowly to stay", "reacts too slowly to stay", "reacts too slowly to stay"], "rev-vdW-DF2": ["reacts too slowly to stay", "reacts too slowly to stay", "reacts too slowly to stay"], "optB88-vdW": ["reacts too slowly to stay", "reacts too slowly to stay", "reacts too slowly to stay"], "HSE06-D3(BJ)": ["reacts too slowly to stay", "reacts too slowly to stay", "reacts too slowly to stay"], "ωB97M-V": ["reacts too slowly to stay", "reacts too slowly to stay", "reacts too slowly to stay"]}}, "log10_of_the_precursor's_uptake_on_W(110)_over_that_on_SiO₂": {"without the inhibitor": {"r²SCAN+rVV10": [7.6, 8.0, "7.0 to 9.6"], "rev-vdW-DF2": [8.5, "7.9 to 9.6", "7.5 to 11.0"], "optB88-vdW": [4.5, "4.7 to 6.4", "4.8 to 8.3"], "spread": [4.0, 3.3, 2.7]}}, "at_250_C": {"the inhibitor": "By r²SCAN+rVV10, on W(110) the inhibitor stays unless it decomposes, and on SiO₂ it reacts too slowly to stay. On W(110) no rate is given for the layer's loss by heat. On SiO₂ the inhibitor would react in about 10^4.9 s, so a longer dose or a slightly lower barrier would leave some of it. On SiO₂ the inhibitor's own barrier is rough, as its top is no saddle.", "without the inhibitor": "By r²SCAN+rVV10, on W(110) the precursor binds by 6.1 eV and stays, and is assumed to be taken up at every collision, which is an upper limit, as any barrier on its way in is left out. On W(110) its bound state already has a bond far longer than in the gas, and so is partly reacted. On SiO₂ the precursor is taken up by reacting (O–H* + Ru(tmm)(CO)₃ → O–Ru(CO)₃(tmm·H)*), at about 10^-4 s⁻¹. Its calculated uptake is at least tenfold faster on W(110) by all 3 methods."}}, "run_times": {"about": "Measured hours of all the calculations that this pair draws on, most of which other records share. A card is a GPU.", "programs": ["dft", "dft", "PET-MAD-S 1.6.0", "simple-dftd3 1.7"], "r²SCAN+rVV10": {"core_hours": 1229.24}, "rev-vdW-DF2": {"core_hours": 131.35}, "optB88-vdW": {"core_hours": 195.44}, "HSE06-D3(BJ)": {"core_hours": 3.92, "card_hours": 0.13}, "ωB97M-V": {"core_hours": 11.46, "card_hours": 0.27}, "searches, and other runs": {"core_hours": 465.97, "card_hours": 0.28}}}